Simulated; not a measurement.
{"formula": "Ni3(BO3)2", "space_group": "Pnnm", "property": "relaxed structure and ground state", "method": {"name": "r²SCAN0", "program": "dft", "in_general": "The crystal is relaxed with density functional theory in a plane-wave PAW code, using r²SCAN0, a hybrid of r²SCAN with a quarter of exact exchange, with spin. DFT starts from a learned potential's guess (PET-MAD or PET-OMat) where that lies near the starting structure, and from the starting structure too where the guess goes far. A few collinear magnetic orders are tried wherever a moment survives, and the relaxation keeps the starting symmetry unless such an order lowers it. All this is at 0 K, for perfectly ordered crystals, without zero-point energy, spin–orbit coupling, a Hubbard U or long-range dispersion forces. Here r²SCAN relaxes each crystal first and searches its magnetic orders. r²SCAN0 then relaxes it again on a coarser k-mesh, and its energy is corrected to the usual mesh by the change that r²SCAN shows between the two. In HSE06, where we tested it, that leaves an error of about 2 meV per atom in an insulator, and up to 20 in a metal. Where both functionals give a crystal no moments and a gap of over 0.15 eV, and r²SCAN shows that the coarser mesh displaces its structure, that is corrected in the same way.", "caveats": ["Elemental Ni's magnetic order and energy are in doubt, since its d orbitals have several states. In our tests in HSE06, a ferromagnet of lower symmetry lay 0.05 eV per atom below the cubic one that was compared."]}, "notes": ["Elemental Ni's magnetic order and energy are in doubt, since its d orbitals have several states. In our tests in HSE06, a ferromagnet of lower symmetry lay 0.05 eV per atom below the cubic one that was compared."], "values": {"volume_Å3_per_atom": 8.96, "density_g_per_cm3": 4.95, "formation_energy_eV_per_atom": -2.26, "band_gap_eV": 6.77, "least_direct_gap_eV": 6.9, "magnetic_order": "antiferromagnetic", "net_spin_moment_μB_per_formula_unit": 0.0, "largest_atomic_spin_moment_μB": 1.76}, "structure": {"cell": {"a": 4.442, "b": 5.374, "c": 8.263}, "sites": [["Ni", "2a", 0, 0, 0], ["Ni", "4f", 0, 0.5, 0.1836], ["B", "4g", 0.457, 0.2542, 0], ["O", "4g", 0.2473, 0.6765, 0], ["O", "8h", 0.201, 0.7017, 0.3599]], "relaxed_in": "r²SCAN0", "starting_structure": "a measured one from the Crystallography Open Database", "before_relaxation": {"space_group": "Pnnm", "cell": {"a": 4.459, "b": 5.396, "c": 8.297}, "sites": [["Ni", "2a", 0, 0, 0], ["Ni", "4f", 0, 0.5, 0.1843], ["B", "4g", 0.4561, 0.2551, 0], ["O", "4g", 0.2489, 0.6757, 0], ["O", "8h", 0.2012, 0.7011, 0.3601]]}}, "measured": ["Measured at an unlisted temperature: a = 4.459 Å, b = 5.396 Å and c = 8.297 Å (Zeitschrift für Kristallographie 166, 129, 1984; COD 9011451). The relaxed volume is 1.2% smaller. In the measured cell, the relaxed fractional coordinates put every atom within 0.01 Å of its measured place."], "notes_on_the_results": {"notes": ["Relaxed Ni₃(BO₃)₂: space group Pnnm, 22 atoms in the primitive cell, 8.96 Å³ per atom, 4.95 g/cm³", "Neighbours: Ni1 has 6 O (2 at 2.06 and 4 at 2.07 Å) [NiO₆ octahedron, angles 68 to 112°]. Ni2 has 6 O (2 at 2.02, 2 at 2.10 and 2 at 2.11 Å) [NiO₆ octahedron, angles 82 to 105°]. B has 3 O (1 at 1.37 and 2 at 1.38 Å). O1 has 1 B at 1.37 Å and 3 Ni (1 at 2.06 and 2 at 2.10 Å). O2 has 1 B at 1.38 Å and 3 Ni (1 at 2.02, 1 at 2.07 and 1 at 2.11 Å). The shortest Ni–Ni distance is 3.03 Å.", "Formation energy: −2.260 eV per atom, from fcc Ni (space group Fm-3m, antiferromagnetic in the lowest state that our search found in r²SCAN0, unlike the real metal), α-rhombohedral B (space group R-3m) and O₂ molecules.", "Magnetism: antiferromagnetic, with no net moment. Spins are parallel out to 3.09 Å, and opposed in half of the Ni1–Ni2 pairs at 3.43 Å and in half of the Ni2–Ni2 pairs at 3.65 Å. The moments within atomic spheres, whose radii are about 0.4 of each atom's shortest bond and so grow with it, are Ni1 ±1.74; Ni2 ±1.76; O1 ±0.07; O2 ±0.08 and ±0.03 μB. r²SCAN searched the magnetic orders from 25 collinear starts, and its best with opposed spins was then relaxed in r²SCAN0, as were parallel spins. In r²SCAN0 it lies 1.4 meV per Ni below them. In r²SCAN itself, the best order with opposed spins lies 8.9 meV per Ni below parallel spins.", "r²SCAN had relaxed the crystal to 9.03 Å³ per atom.", "Band gap (r²SCAN0): 6.77 eV, indirect. The least direct gap is 6.90 eV. That is in the zone of the magnetic cell, which is twice as large as the crystal's primitive cell and folds its bands. On this structure r²SCAN's gap is 2.50 eV, and its least direct gap is 2.57 eV."]}, "run_times": {"this_calculation": ["r²SCAN single point, 22 runs: from 12 s (22 atoms, 36 k-points, light settings) to 2.1 min (44 atoms, 16 k-points, spin-polarised, light settings) on 4 vCPUs (AMD EPYC), summing to 17 min.", "r²SCAN single point, 12 runs (spin-polarised): from 11 s (44 atoms, 16 k-points, light settings) to 2.3 min (44 atoms, 120 k-points) on 16 vCPUs, summing to 7.2 min.", "r²SCAN relaxation, 2 runs (spin-polarised): 82 s (22 atoms, 48 k-points, 5 steps) and 3.6 min (44 atoms, 120 k-points, 4 steps) on 16 vCPUs (Intel Xeon).", "r²SCAN0 single point, 2 runs (44 atoms, 24 k-points, spin-polarised): 6.0 to 6.4 min each on 32 vCPUs (AMD EPYC).", "r²SCAN0 single point, 2 runs (22 atoms, 48 k-points, spin-polarised): 3.3 to 4.1 min each on 16 vCPUs (AMD EPYC).", "PBEsol+U single point, 2 runs (spin-polarised): 19 s (22 atoms, 18 k-points) and 26 s (44 atoms, 9 k-points) on 4 vCPUs (Intel Xeon).", "r²SCAN0 relaxation (44 atoms, 24 k-points, spin-polarised, 5 steps): 14 min on 32 vCPUs (AMD EPYC).", "r²SCAN0 relaxation (22 atoms, 48 k-points, spin-polarised, 5 steps): 9.9 min on 16 vCPUs (Intel Xeon).", "r²SCAN single point with band energies, 3 runs (44 atoms, 120 k-points, spin-polarised): from 47 s (bands at 17 k-points) to 2.5 min (bands at 66 k-points) on 16 vCPUs, summing to 5.8 min.", "r²SCAN0 single point with band energies (44 atoms, 24 k-points, bands at 5 k-points, spin-polarised): 11 min on 32 vCPUs (AMD EPYC).", "Together these used 30 vCPU-hours."]}}